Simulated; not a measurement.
{"formula": "CoSb3", "space_group": "Im-3", "property": "the electronic and static permittivities, Born charges and optical vibrations at Γ", "method": {"name": "the dielectric response, starting from the crystal as relaxed in PBE", "program": "our DFT code", "as_run": ["Our DFT code calculated the response to a field and the vibrations at Γ by perturbation theory in PBE, for the relaxed crystal. The k-mesh may be coarse for the vibrations. It wasn't refined further, since a small error in their forces would change the static permittivity by under 4%."], "in_general": "Perturbation theory gives the electronic permittivity and, except in most magnets, the Born charges. Where it can't take the ground state's functional, another stands in. Harmonic vibrations give the ions' part. Against measurements, r²SCAN's electronic permittivity was typically 5% off (HSE06's 2%), at worst 31% high or 66% low, and the top frequency 3%. Across 120 crystals, r²SCAN's static permittivity was typically 4% off below 20, and 21% above. Our DFT code gives the electrons' response and force constants. A repeat uses VASP. Our own scripts take slopes where runs give only forces or Berry phases, impose symmetry and sum rules, find the modes, and apply Gonze and Lee's formulas.", "caveats": ["In our tests r²SCAN's ε∞ was 7% above measurement in GaAs, but 29% in Cu₂O, whose band edge has d states."]}, "notes": ["Our DFT code calculated the response to a field and the vibrations at Γ by perturbation theory in PBE, for the relaxed crystal. The k-mesh may be coarse for the vibrations. It wasn't refined further, since a small error in their forces would change the static permittivity by under 4%."], "caution": "Some of these results are doubtful; see the notes after them.", "values": {"electronic_permittivity": null, "static_permittivity": null, "refractive_index": null, "birefringence": null, "lowest_optical_vibration_at_Γ_in_cm⁻¹": null, "highest_vibration_at_Γ_without_the_longitudinal_shift_in_cm⁻¹": null, "highest_vibration_at_Γ_with_the_longitudinal_shift_in_cm⁻¹": null}, "structure": {"cell": {"a": 9.117}, "sites": [["Co", "8c", 0.25, 0.25, 0.25], ["Sb", "24g", 0, 0.1593, 0.3336]], "relaxed_in": "PBE", "starting_structure": "a measured one from the Crystallography Open Database"}, "notes_on_the_results": {"notes": ["This tool's values are printed only as calculated, and are too unsure to count as results. In PBE the least direct gap is only 0.16 eV, which is under the limit that we set for relying on the response to a field. The response to a field didn't converge with the k-points. Our DFT code puts the error of ε∞ at 31.", "Electronic permittivity ε∞, with the ions held: 34.65. Well below the gap and above the vibrations, the mean gives a refractive index of 5.886. In PBE, whose gaps are usually too narrow, the least direct gap is only 0.16 eV, so the index and the figures that follow from it may be too large. In our tests r²SCAN's ε∞ was 7% above measurement in GaAs, but 29% in Cu₂O, whose band edge has d states.", "Born charges in e, as means over directions: Co −6.42 (principal values −6.92, −6.92 and −5.42), Sb +2.14 (principal values +1.65, +1.83 and +2.94).", "Static permittivity, with the ions free and the cell held: 44.4. Of the 9.75 that the ions add to the mean, 3.92 comes from the vibration at 232 cm⁻¹ (kinetic energy 87% Co and 13% Sb), 2.46 from that at 114 cm⁻¹ (90% Sb and 10% Co) and 1.73 from that at 258 cm⁻¹ (85% Co and 15% Sb). The lowest vibration that adds 0.1 or more is at 76 cm⁻¹ (98% Sb), and adds 0.14. The polar vibrations' mean frequency, weighted by what each adds and taken over inverse squares, is 167 cm⁻¹.", "Optical vibrations at Γ, without the longitudinal shift, run from 76 to 258 cm⁻¹, and number 45. The lowest one's kinetic energy is 98% Sb, and the highest one's 85% Co and 15% Sb. With the field that a long polar wave brings, the highest frequency in any direction is 270 cm⁻¹."], "on_the_method": {"caveats": ["This tool's values are printed only as calculated, and are too unsure to count as results.", "In PBE, whose gaps are usually too narrow, the least direct gap is only 0.16 eV, so the index and the figures that follow from it may be too large."]}}, "run_times": {"this_calculation": ["Our DFT code, PBE DFPT Γ-point phonons, permittivity and Born charges with their ground state (16 atoms, 5×5×5 k-mesh, 10×10×10 k-mesh for the field's response in a reduced basis): 7.0 min on 16 vCPUs (AMD EPYC).", "Our DFT code, PBE DFPT permittivity and Born charges with their ground state (16 atoms, 8×8×8 k-mesh, 12×12×12 k-mesh for the field's response in a reduced basis): 4.2 min on 16 vCPUs (AMD EPYC).", "Together these used 3.0 vCPU-hours."]}}